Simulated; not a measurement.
{"material": "Hf0.5Zr0.5O2 with Ce on 6.25% of the cation sites, as a (111) film at 0% biaxial strain", "series": ["Hf0.5Zr0.5O2 with 2 X on cation sites, in a cell of 32 formula units, as a (111) film at 0% strain: the element X changes", "Fluorite oxides with 2 Ce on cation sites, in a cell of 32 formula units, as a (111) film at 0% strain: the host changes", "Hf0.5Zr0.5O2 with n Ce on cation sites, in a cell of 32 formula units, as a (111) film at 0% strain: the number n changes", "Hf0.5Zr0.5O2 with 2 Ce on cation sites, in a cell of 32 formula units, as a (111) film: the strain changes"], "method": "Plane-wave PAW DFT in our DFT code, with static nuclei, in a neutral periodic cell of 32 formula units, Hf15Zr15Ce2O64. Structures were searched with the learned potential PET-MAD, which also proposed the steps, and relaxed on r²SCAN+rVV10's forces at the k-point (¼, ¼, ¼). Values in r²SCAN, PBEsol and LDA are each relaxed again in that functional, on its own lattice, and HSE06's are single points on the r²SCAN+rVV10 structures. Energies, gaps and charges are taken on four k-points that include Γ, after a search for lower electronic states, which also tries spin in the main method, and in the others if the gap is narrow. A gap is between the last filled and the first empty level there, a defect's included. The smooth cutoff is centred at 570 eV, or 510 eV in HSE06. The film is a bulk cell with no surfaces, whose plane is held at this strain from the same composition's stress-free polar phase (positive is tensile). It can stretch and shear out of that plane. The polar phase's long axis is a, its polar and spacer layers alternate along b, and its polar axis is c. Space groups are those of the pure oxides. Each phase was tested for a plateau by relaxing its atoms further, towards 0.001 eV/Å, and then its cell if they moved, and any fall of over 0.5 meV per formula unit was kept. The cations are in one fixed quasi-random arrangement. Coordinations are Hoppe's effective ones, with their weighted bond lengths. The search for the tetragonal phase leans against forms in which Hf and Zr lose their eighth bond, and of two searches for a sevenfold phase, one that keeps it whole is preferred to one that half collapses. Each rival phase is clamped to the same plane, in the lowest of the orientations that fit it best. The polar phase has the film's named orientation, and is listed again in its own lowest one, which is the fair match for its rivals. Lattices are in the first one's axes. The orientations that are tried follow the pure phase's shape and symmetry, so with dopants or vacancies an untried one can lie lower. The other methods keep the main one's orientations, which needn't be their lowest, as the functionals differ in how far they favour a denser one. A phase that wasn't found may last in an orientation that fits less well. Two cells' levels are lined up by the mean electrostatic potential at their O atoms. There is no vibrational, surface or interface energy.", "known_errors": ["The checks against measurements give mean differences, for r²SCAN+rVV10 unless another method is named. Our marks were set beforehand. A value's is in brackets, and changes between compositions or stresses have to be within 50% of their size, with 80% going the right way.", "The polar phase's lattice constants, against measured ones of HfO2 with Ce, Y or Zr and of ZrO2: 0.6% off on 16 values (mark 1%). This met our marks.", "The HSE06 gap, against a film of Hf0.5Zr0.5O2: 6% too high on 1 value (mark 10%). This met our marks.", "The tetragonal phase's energy over the monoclinic's at 0 K, against the heats of that change in hot HfO2 and ZrO2: 28% too high on 2 values (mark 30%); the change is 98% off. This missed our marks.", "Whether the dopants with which one lab found a high remanent polarisation (Y, La, Sr, Ba, Nd, Sm and Er) favour polar over monoclinic HfO2, at 6.25%, more than those with a low one (Al, Ga, In, Mg, Co and Ni): 42 of 42 pairs go the right way. This met our marks. The order within either group wasn't tested.", "Which way HfO2's phases move with more Y, Sr, Ba, Mg or Ce, against experiment: 5 of 6 go the right way. This met our marks. The wrong one is Mg's.", "Other dopants weren't checked, nor the effects of vacancies or strain.", "VASP's r²SCAN+rVV10 differs by 6% on 23 energies (of 36 meV per formula unit on average).", "In undoped crystals, on 33 energies (of 47 meV per formula unit on average), the differences from the RPA are 6% for r²SCAN+rVV10, 33% for r²SCAN, 13% for PBEsol, 35% for LDA and 50% for HSE06.", "A doped cell's stress-free phases are searched twice, the second time harder. So a lower form may remain.", "Another quasi-random arrangement of the dopants changed 84 energies between phases by 24% on average, and 28 meV per formula unit at most."], "doubts": ["Some of these results are doubtful; see the notes after them."], "energy_over_the_polar_phase_meV_per_formula_unit": {"monoclinic (P2₁/c)": {"r²SCAN+rVV10": 44.7, "r²SCAN": 25.4, "PBEsol": 36.5, "HSE06": 14.3, "methods_agree_on_the_sign": "yes among these, but there is no value in LDA"}, "antipolar orthorhombic (Pbca)": {"r²SCAN+rVV10": -12.0, "r²SCAN": -8.2, "PBEsol": -9.3, "LDA": -11.2, "HSE06": -6.0, "methods_agree_on_the_sign": "yes"}, "tetragonal (P4₂/nmc)": {"r²SCAN+rVV10": 42.9, "r²SCAN": 46.1, "PBEsol": 38.5, "LDA": 26.0, "HSE06": 44.3, "methods_agree_on_the_sign": "yes"}, "best-oriented polar": {"r²SCAN+rVV10": 0.0, "r²SCAN": 0.0, "PBEsol": 0.0, "LDA": 0.0, "HSE06": 0.0, "methods_agree_on_the_sign": "too close to tell"}}, "lowest_of_these": {"r²SCAN+rVV10": "antipolar", "r²SCAN": "antipolar", "PBEsol": "antipolar", "LDA": "antipolar", "HSE06": "antipolar"}, "changes": {"from": "Hf0.5Zr0.5O2 with Ce on 6.25% of the cation sites, stress-free", "the monoclinic (P2₁/c) phase's energy over that of the polar phase in the film's named orientation, in meV per formula unit": {"r²SCAN+rVV10": 68.6, "r²SCAN": 66.5, "PBEsol": 78.7, "HSE06": 67.0, "methods_agree_on_the_sign": "yes among these, but there is no value in LDA"}, "the antipolar orthorhombic (Pbca) phase's energy over that of the polar phase in the film's named orientation, in meV per formula unit": {"r²SCAN+rVV10": 0.6, "r²SCAN": 0.6, "PBEsol": 0.5, "LDA": 0.5, "HSE06": 0.5, "methods_agree_on_the_sign": "too close to tell"}, "the tetragonal (P4₂/nmc) phase's energy over that of the polar phase in the film's named orientation, in meV per formula unit": {"r²SCAN+rVV10": 0.9, "r²SCAN": 0.5, "PBEsol": 1.0, "LDA": 2.4, "HSE06": 0.8, "methods_agree_on_the_sign": "too close to tell"}, "the polar phase's gap, in eV": {"r²SCAN+rVV10": -0.01, "r²SCAN": -0.01, "PBEsol": -0.01, "LDA": -0.01, "HSE06": -0.01, "methods_agree_on_the_sign": "too close to tell"}, "the polar phase's last filled and first empty levels, in eV": {"HSE06": [0.0, -0.01]}}, "phases": {"polar orthorhombic (Pca2₁)": {"search": "PET-MAD relaxed 17 starts, of which 17 kept this phase, and r²SCAN+rVV10 refined 1.", "r²SCAN+rVV10": {"a_b_c_A": [5.265, 5.072, 5.095], "angles_deg": [89.9, 90.0, 90.0], "volume_per_cation_site_A3": 34.02, "by_element": {"Ce": {"coordination": 6.7, "bond_A": 2.264, "bader_charge_e": 2.41}, "Hf": {"coordination": 6.8, "bond_A": 2.136, "bader_charge_e": 2.73}, "Zr": {"coordination": 6.7, "bond_A": 2.148, "bader_charge_e": 2.69}, "O": {"coordination": 3.4, "bond_A": 2.146, "bader_charge_e": -1.35}}, "mean_anion_shifts_from_fluorite_A": {"tetragonal_along_a": 0.35, "polar_along_c": 0.279, "antipolar_along_c": 0.277}, "mean_stress_in_the_plane_GPa": 0.3, "rms_shift_from_the_pure_phase_A": 0.07}, "r²SCAN": {"a_b_c_A": [5.281, 5.084, 5.11], "angles_deg": [89.9, 90.0, 90.0]}, "PBEsol": {"a_b_c_A": [5.255, 5.067, 5.088], "angles_deg": [89.9, 90.0, 90.0]}, "LDA": {"a_b_c_A": [5.209, 5.031, 5.047], "angles_deg": [89.9, 90.0, 90.0]}, "gap_eV": {"r²SCAN+rVV10": 2.37, "r²SCAN": 2.33, "PBEsol": 2.09, "LDA": 2.15, "HSE06": 3.99}}, "monoclinic (P2₁/c)": {"search": "PET-MAD relaxed 18 starts, of which 18 kept this phase, and r²SCAN+rVV10 refined 2.", "r²SCAN+rVV10": {"a_b_c_A": [5.09, 5.197, 5.404], "angles_deg": [85.3, 88.5, 90.6], "volume_per_cation_site_A3": 35.6, "by_element": {"Ce": {"coordination": 6.4, "bond_A": 2.264, "bader_charge_e": 2.42}, "Hf": {"coordination": 6.2, "bond_A": 2.114, "bader_charge_e": 2.73}, "Zr": {"coordination": 6.3, "bond_A": 2.133, "bader_charge_e": 2.69}, "O": {"coordination": 3.2, "bond_A": 2.132, "bader_charge_e": -1.35}}, "mean_stress_in_the_plane_GPa": 2.6}, "r²SCAN": {"a_b_c_A": [5.1, 5.216, 5.435], "angles_deg": [85.1, 88.4, 90.6]}, "PBEsol": {"a_b_c_A": [5.084, 5.194, 5.402], "angles_deg": [85.2, 88.4, 90.5]}, "gap_eV": {"r²SCAN+rVV10": 2.53, "r²SCAN": 2.47, "PBEsol": 2.26, "HSE06": 4.14}, "last_filled_and_first_empty_levels'_shifts_from_the_polar_phase_eV": {"HSE06": [-0.2, -0.05]}}, "antipolar orthorhombic (Pbca)": {"search": "PET-MAD relaxed 20 starts, of which 20 kept this phase, and r²SCAN+rVV10 refined 2.", "r²SCAN+rVV10": {"a_b_c_A": [5.259, 5.054, 5.09], "angles_deg": [90.2, 90.1, 90.3], "volume_per_cation_site_A3": 33.82, "by_element": {"Ce": {"coordination": 6.8, "bond_A": 2.264, "bader_charge_e": 2.41}, "Hf": {"coordination": 6.9, "bond_A": 2.14, "bader_charge_e": 2.73}, "Zr": {"coordination": 6.8, "bond_A": 2.152, "bader_charge_e": 2.69}, "O": {"coordination": 3.4, "bond_A": 2.149, "bader_charge_e": -1.35}}, "mean_stress_in_the_plane_GPa": 0.7}, "r²SCAN": {"a_b_c_A": [5.271, 5.067, 5.105], "angles_deg": [90.1, 90.2, 90.3]}, "PBEsol": {"a_b_c_A": [5.25, 5.048, 5.082], "angles_deg": [90.2, 90.1, 90.3]}, "LDA": {"a_b_c_A": [5.208, 5.011, 5.04], "angles_deg": [90.2, 90.1, 90.2]}, "gap_eV": {"r²SCAN+rVV10": 2.51, "r²SCAN": 2.45, "PBEsol": 2.22, "LDA": 2.3, "HSE06": 4.12}, "last_filled_and_first_empty_levels'_shifts_from_the_polar_phase_eV": {"HSE06": [-0.11, 0.02]}}, "tetragonal (P4₂/nmc)": {"search": "PET-MAD relaxed 19 starts, of which 17 kept this phase, and r²SCAN+rVV10 refined 3.", "r²SCAN+rVV10": {"a_b_c_A": [5.216, 5.085, 5.091], "angles_deg": [89.8, 90.6, 90.4], "volume_per_cation_site_A3": 33.75, "by_element": {"Ce": {"coordination": 7.5, "bond_A": 2.292, "bader_charge_e": 2.42}, "Hf": {"coordination": 6.5, "bond_A": 2.14, "bader_charge_e": 2.74}, "Zr": {"coordination": 6.7, "bond_A": 2.157, "bader_charge_e": 2.7}, "O": {"coordination": 3.3, "bond_A": 2.157, "bader_charge_e": -1.35}}, "mean_stress_in_the_plane_GPa": 0.3, "rms_shift_from_the_pure_phase_A": 0.06, "share_of_Hf_and_Zr_with_eight_bonds_of_those_that_vacancies_allow": 1}, "r²SCAN": {"a_b_c_A": [5.239, 5.096, 5.103], "angles_deg": [89.8, 90.6, 90.3]}, "PBEsol": {"a_b_c_A": [5.199, 5.077, 5.084], "angles_deg": [89.8, 90.7, 90.5]}, "LDA": {"a_b_c_A": [5.138, 5.038, 5.046], "angles_deg": [89.8, 90.8, 90.7]}, "gap_eV": {"r²SCAN+rVV10": 2.75, "r²SCAN": 2.69, "PBEsol": 2.45, "LDA": 2.53, "HSE06": 4.29}, "last_filled_and_first_empty_levels'_shifts_from_the_polar_phase_eV": {"HSE06": [-0.2, 0.09]}}, "non-polar orthorhombic (Pbcn)": {"search": "PET-MAD relaxed 2 starts, of which 0 kept this phase, and r²SCAN+rVV10 refined 1.", "not_found": "In r²SCAN+rVV10 it relaxed to a structure nearer to the monoclinic phase. It ended 0.23 Å rms from the pure monoclinic phase, with 0 atoms over 0.7 Å from its sites, and 40% of the way to the Pbcn phase. That end lies at +46.7 meV per formula unit from the polar phase."}, "best-oriented polar": {"search": "PET-MAD relaxed 20 starts, of which 20 kept this phase, and r²SCAN+rVV10 refined 2.", "r²SCAN+rVV10": {"a_b_c_A": [5.265, 5.072, 5.095], "angles_deg": [89.9, 90.0, 90.0], "volume_per_cation_site_A3": 34.02, "by_element": {"Ce": {"coordination": 6.7, "bond_A": 2.264, "bader_charge_e": 2.41}, "Hf": {"coordination": 6.8, "bond_A": 2.136, "bader_charge_e": 2.73}, "Zr": {"coordination": 6.7, "bond_A": 2.148, "bader_charge_e": 2.69}, "O": {"coordination": 3.4, "bond_A": 2.146, "bader_charge_e": -1.35}}, "mean_stress_in_the_plane_GPa": 0.3}, "r²SCAN": {"a_b_c_A": [5.281, 5.084, 5.11], "angles_deg": [89.9, 90.0, 90.0]}, "PBEsol": {"a_b_c_A": [5.255, 5.067, 5.088], "angles_deg": [89.9, 90.0, 90.0]}, "LDA": {"a_b_c_A": [5.209, 5.031, 5.047], "angles_deg": [89.9, 90.0, 90.0]}, "gap_eV": {"r²SCAN+rVV10": 2.37, "r²SCAN": 2.33, "PBEsol": 2.09, "LDA": 2.15, "HSE06": 3.99}, "last_filled_and_first_empty_levels'_shifts_from_the_polar_phase_eV": {"HSE06": [0.0, 0.0]}}}, "r²SCAN+rVV10_structure_of_the_polar_phase": {"cell_A": [[10.531, 0.012, 0.008], [-0.01, 10.145, 0.008], [-0.01, 0.012, 10.19]], "fractional_positions": {"Ce": "0.0100 0.0009 0.0056; 0.2409 0.5027 0.2549", "Hf": "0.0154 0.0102 0.4997; 0.9824 0.2420 0.7506; 0.0138 0.5098 0.5039; 0.9836 0.7386 0.2518; 0.2662 0.2404 0.5025; 0.2669 0.7456 0.5031; 0.4856 0.2401 0.2474; 0.4845 0.2420 0.7504; 0.5162 0.5081 0.9986; 0.5162 0.5105 0.4997; 0.4865 0.7449 0.2498; 0.7333 0.0096 0.7487; 0.7634 0.2448 0.9997; 0.7655 0.2425 0.5005; 0.7645 0.7379 0.9979", "Zr": "0.9828 0.2439 0.2532; 0.0137 0.5098 0.9973; 0.9844 0.7400 0.7458; 0.2383 0.0086 0.2539; 0.2336 0.0100 0.7469; 0.2657 0.2387 0.9949; 0.2344 0.5076 0.7499; 0.2673 0.7396 0.9996; 0.5167 0.0075 0.9979; 0.5165 0.0109 0.4993; 0.4852 0.7420 0.7497; 0.7348 0.0101 0.2491; 0.7332 0.5091 0.2503; 0.7331 0.5072 0.7478; 0.7654 0.7443 0.4997", "O": "0.1368 0.1449 0.1288; 0.1166 0.1467 0.3775; 0.1316 0.1464 0.6240; 0.1198 0.1495 0.8703; 0.0610 0.4086 0.1774; 0.1757 0.4073 0.4455; 0.0617 0.4130 0.6860; 0.1845 0.4119 0.9342; 0.1269 0.6525 0.1224; 0.1144 0.6485 0.3808; 0.1347 0.6444 0.6246; 0.1162 0.6426 0.8727; 0.0721 0.9089 0.1990; 0.1866 0.9156 0.4404; 0.0643 0.9118 0.6806; 0.1884 0.9061 0.9247; 0.3866 0.1017 0.1245; 0.3685 0.1121 0.3754; 0.3842 0.1088 0.6239; 0.3678 0.1047 0.8725; 0.3208 0.3298 0.1719; 0.4244 0.3511 0.4198; 0.3156 0.3384 0.6803; 0.4336 0.3415 0.9259; 0.3920 0.6127 0.1218; 0.3727 0.6172 0.3808; 0.3838 0.6064 0.6256; 0.3671 0.6047 0.8751; 0.3187 0.8401 0.1809; 0.4328 0.8471 0.4270; 0.3176 0.8409 0.6792; 0.4357 0.8396 0.9290; 0.6327 0.1465 0.1248; 0.6167 0.1481 0.3756; 0.6345 0.1460 0.6258; 0.6147 0.1446 0.8747; 0.5639 0.4108 0.1777; 0.6799 0.4101 0.4312; 0.5640 0.4090 0.6770; 0.6810 0.4097 0.9285; 0.6354 0.6457 0.1258; 0.6161 0.6463 0.3756; 0.6331 0.6441 0.6250; 0.6160 0.6437 0.8760; 0.5708 0.9097 0.1791; 0.6834 0.9116 0.4279; 0.5668 0.9114 0.6792; 0.6866 0.9093 0.9277; 0.8772 0.1157 0.1301; 0.8660 0.1073 0.3778; 0.8837 0.1066 0.6249; 0.8585 0.1133 0.8711; 0.8134 0.3441 0.1783; 0.9291 0.3442 0.4302; 0.8156 0.3406 0.6777; 0.9321 0.3393 0.9299; 0.8815 0.6078 0.1245; 0.8666 0.6080 0.3749; 0.8822 0.6065 0.6239; 0.8637 0.6016 0.8737; 0.8252 0.8482 0.1697; 0.9328 0.8425 0.4297; 0.8156 0.8421 0.6783; 0.9307 0.8272 0.9231"}}, "notes_on_the_results": {"doubts": ["The cell that is listed as the monoclinic phase is strongly distorted, and lies 39% of the way to the tetragonal phase.", "In LDA, the monoclinic phase relaxed to a structure nearer to the polar phase. It ended 0.37 Å rms from the pure polar phase, with 8 atoms over 0.7 Å from its sites, and 47% of the way to the monoclinic phase."]}, "run_times": ["one phase's search with PET-MAD, and its r²SCAN+rVV10 relaxations in our DFT code, 10 runs (96 atoms): 177 to 394 s each on 4 vCPUs (AMD EPYC).", "tighter r²SCAN+rVV10 relaxations of the phases in our DFT code, 6 runs (96 atoms): 78 to 128 s each on 8 vCPUs (AMD EPYC, Intel Xeon).", "one phase's r²SCAN+rVV10 relaxations in our DFT code as a clamped film, with starts and steps from PET-MAD, 6 runs (96 atoms): 135 to 464 s each on 8 vCPUs (AMD EPYC, Intel Xeon).", "r²SCAN+rVV10 single points in our DFT code, with a search for lower electronic states and Bader charges (96 atoms): 1,884 s on 8 vCPUs (AMD EPYC).", "the phases, bands and saddle relaxed again in r²SCAN, in our DFT code, with steps from PET-MAD (96 atoms): 2,299 s on 8 vCPUs (AMD EPYC).", "tighter r²SCAN relaxations of the phases in our DFT code (96 atoms): 269 s on 8 vCPUs (AMD EPYC).", "r²SCAN single points in our DFT code, with a search for lower electronic states (96 atoms): 760 s on 8 vCPUs (AMD EPYC).", "the phases, bands and saddle relaxed again in PBEsol, in our DFT code, with steps from PET-MAD (96 atoms): 2,092 s on 8 vCPUs (Intel Xeon).", "tighter PBEsol relaxations of the phases in our DFT code (96 atoms): 354 s on 8 vCPUs (AMD EPYC).", "PBEsol single points in our DFT code, with a search for lower electronic states (96 atoms): 504 s on 8 vCPUs (AMD EPYC).", "the phases, bands and saddle relaxed again in LDA, in our DFT code, with steps from PET-MAD (96 atoms): 1,295 s on 8 vCPUs (AMD EPYC).", "tighter LDA relaxations of the phases in our DFT code (96 atoms): 470 s on 8 vCPUs (Intel Xeon).", "LDA single points in our DFT code, with a search for lower electronic states (96 atoms): 320 s on 8 vCPUs (AMD EPYC).", "HSE06 single points in our DFT code, with a search for lower electronic states (96 atoms): 6,580 s on 16 vCPUs (Intel Xeon)."]}